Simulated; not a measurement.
{"formula": "Fe2VSi", "space_group": "Fm-3m", "property": "Raman spectrum", "method": {"name": "harmonic modes at Γ, from force constants by displacements in r²SCAN", "program": "The DFT code, with our own scripts for the modes and their symmetries", "known_error": "In our tests on 8 metals, half of 23 measured Raman lines were met within 2.1%, but three were 13 to 15% off."}, "notes": ["The lines' areas aren't calculated.", "The magnetic order has less symmetry than the atoms, and the modes are averaged over its domains, so any splitting that it causes is left out.", "Scattering by magnons is left out.", "The k-points can move a metal's low modes far: in our tests a denser mesh raised one by half in one metal, and made a large imaginary one real in another.", "The remaining notes are on the crystal's structure and ground state.", "r²SCAN can give a metal moments that are too large, or that the real one lacks, and can choose the wrong order."], "caution": "Some of these results are doubtful; see the notes after them.", "values": {"lines_allowed_by_symmetry": 1, "strongest_line_cm-1": 284, "strongest_line_percent_of_area": null, "strongest_line_efficiency_1e-9_per_cm_per_sr": null, "total_efficiency_1e-9_per_cm_per_sr": null, "lines": [{"frequency_cm-1": 284, "symmetry": "T2g", "kinetic_energy_and_motion": "Fe 100%"}], "optical_modes_by_where_symmetry_allows_them": {"Raman": "T2g", "infrared": "2T1u"}}, "structure": {"cell": {"a": 5.629}, "sites": [["Fe", "8c", 0.25, 0.25, 0.25], ["V", "4a", 0, 0, 0], ["Si", "4b", 0.5, 0.5, 0.5]], "relaxed_in": "r²SCAN", "starting_structure": "a calculated one from the Materials Project"}, "ground_state": {"method": "r²SCAN", "program": "dft", "energy_above_hull_meV_per_atom": 0, "magnetic_order": "antiferromagnetic"}, "notes_on_the_results": {"notes": ["In r²SCAN the crystal has no gap, so any laser would be in resonance.", "A separate calculation of its harmonic spectrum, by frozen waves, found no imaginary mode at its own wavevectors.", "The remaining notes are on the crystal's structure and ground state.", "In its magnetic order, a distortion strains the crystal by up to 2.4%, which is averaged out in the structure that is given."]}, "run_times": {"this_property": ["r²SCAN finite-difference Γ-point phonons with their ground state (8 atoms, 972 k-points, spin-polarised): 5.2 min on 16 vCPUs (AMD EPYC)."]}}